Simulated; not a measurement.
{"formula": "Y8P4Se3S", "space_group": "R-3m", "property": "optical response and colour of a metal", "method": {"name": "r²SCAN", "program": "dft", "known_error": "In our tests on 21 metals, its reflectance near 633 nm missed the measured one by 4 percentage points in the median, but by 19 to 28 in copper, TiN and AuAl₂, and in an earlier test by 38 in VN."}, "notes": ["The spectrum is that of independent particles, without local fields or spin–orbit coupling. The free electrons' damping isn't calculated, but taken as 0.1 eV. The transitions between bands are smeared by 0.1 eV, and their lifetimes, which would smooth peaks and dips, are left out.", "A reflectance is a flat surface's at normal incidence, and the colour is that of its mirror reflection in daylight. They and ε are means over polarisations. The film is free-standing and has that mean ε, and the sunlight is AM1.5G. The sphere is far smaller than the wavelength, and a value for a range is a mean over photon energy. The dip is the lowest clear local minimum from 390 to 750 nm, and its place is only rough.", "The lowest plasmon is taken as the first energy at which ε₁ rises through zero with an ε₂ under 2, or under 5 if that zero is sharp. The strongest peak of energy loss can lie far higher."], "values": {"unscreened_plasma_energy_of_free_electrons_eV": 4.45, "least_unscreened_plasma_energy_over_polarisations_eV": 3.77, "polarisation_of_plasmon_and_onset": "across c", "lowest_plasmon_eV": 1.82, "interband_onset_eV": null, "width_of_clear_window_above_plasmon_eV": 0.44, "reflectance_percent": {"450 nm": 24, "550 nm": 15, "633 nm": 7, "650 nm": 8}, "permittivity_at_633_nm": {"ε1": 1.7, "ε2": 1.5}, "dip_in_reflectance": {"wavelength_nm": 630, "reflectance_percent": 7}, "interband_ε2": {"0.5 eV": 4.6, "0.75 eV": 1.5, "1 eV": 4.0, "1.25 eV": 5.4, "1.5 eV": 2.5, "2 eV": 1.2, "3 eV": 5.1, "5 eV": 7.6}, "colour_CIELAB": {"L*": 45, "a*": -8, "b*": -19, "C*": 21}, "sunlight_absorbed_by_an_opaque_piece_percent": 54, "daylight_through_a_10_nm_film_percent": 80, "width_of_hyperbolic_range_eV": 0.0, "absorption_of_a_small_sphere_in_water_um2_per_um3": {"400 to 700 nm": 9.3, "700 to 1350 nm": 26}, "mean_interband_ε2_from_800_to_2500_nm": 3.6}, "structure": {"cell": {"a": 8.021, "c": 19.932}, "sites": [["Y", "6c", 0, 0, 0.2573], ["Y", "18h", 0.1645, 0.8355, 0.5894], ["P", "3a", 0, 0, 0], ["P", "9e", 0.5, 0, 0], ["Se", "9d", 0.5, 0, 0.5], ["S", "3b", 0, 0, 0.5]], "relaxed_in": "r²SCAN", "starting_structure": "a calculated one from the Alexandria database"}, "ground_state": {"method": "r²SCAN", "program": "dft", "energy_above_hull_meV_per_atom": 4, "magnetic_order": "none"}, "notes_on_the_results": {"notes": ["The free electrons' plasma energy is 4.45 eV (4.8 across c and 3.8 along c). The plasmon is given for light polarised across c, where the crystal conducts best. With the transitions between bands, the lowest plasmon lies at 1.82 eV, where that polarisation's ε₁ rises through zero and ε₂, with the free electrons' part, is 1.0. By axis, the lowest plasmons are: 1.82 eV across c and 0.91 eV along c.", "Up to 8 eV, the mean ε₂ of the transitions between bands has local peaks of 7.5 at 1.2 eV and 8.3 at 5.8 eV. For light polarised across c, the ε₂ of the transitions between bands is already over 1 at 0.3 eV, the lowest energy that is looked at, so no onset is given. But it falls under 1 higher up. Counting only energies below 5 eV, it stays there longest from 1.50 eV, and that stretch ends at 2.26 eV. It stays under 1 from the plasmon up to 2.26 eV, which is a clear window of 0.44 eV.", "At 633 nm, by axis, ε is 1.5 + 0.93i across c and 2.1 + 2.7i along c. Depending on the polarisation, it reflects 4% across c and 14% along c, a contrast of 10 points.", "Between 0.5 and 5 eV, a small sphere of it in water absorbs with its most prominent peak at 1.57 eV, where its cross-section for each volume is 87 μm² per μm³ and ε is −3.3 + 1.4i for the polarisation that absorbs most. The sphere's plasmon needs ε₁ near −3.5 and a small ε₂.", "From 6.61 eV to 7.41 eV, ε₁ is negative for one polarisation and positive for another, and that is the widest of several such stretches. But to count as hyperbolic it has to be larger in size than ε₂ in both, and no such range is 0.05 eV wide. Within that stretch it comes nearest at 7.18 eV, where ε is −0.94 + 7.1i across c and 0.91 + 7.0i along c."]}, "run_times": {"this_property": ["r²SCAN single point with independent-particle optics (16 atoms, 6×6×6 k-mesh, 226 bands, k·p interpolation between the k-points): 5.2 min on 4 vCPUs (Intel Xeon)."]}}